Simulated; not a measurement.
{"formula": "Ba2MgSe3", "space_group": "Pnma", "property": "orbital make-up of the electronic states", "method": {"name": "r²SCAN+rVV10, with Löwdin's projections of the states", "program": "our DFT code", "known_error": "In our tests on 61 crystals, our DFT code and VASP agreed within 0.05 eV on a centre and 1 point on a share nine times in ten, but another choice of orbitals often changes a share by 10 to 60% of itself, and typically moves a centre by 0.1 eV, or by 0.3 for an early metal's d and 0.7 for a metal's p."}, "notes": ["Our DFT code projects the states on free atoms' orbitals, made orthogonal by Löwdin's method, and our own script averages over energy, so counts and shares are approximate.", "A shell's centre is the mean energy of the middle 80% of its filled states, over all its element's atoms, and its marks are the means around their 10% and 90% points. Its count includes its share of the bonds, so a formally empty shell has one too.", "Energies are from the valence-band top, and states are counted down to −17 eV. A shell may have gaps between its marks, so its centre is a mean and needn't be a level. Weight in a distant band can pull a mark far out, and the centre too.", "The shares of the highest filled and the lowest empty state are means over any states that are degenerate with them. Those within 0.3 eV can differ, since a flatter band nearby can outweigh that state.", "The rest of the states lies in shells that aren't named, such as most elements' outer s, or in no orbital, as between the atoms. Most metals' empty p shells aren't projected on, so their neighbours' counts and shares take in part of that weight.", "The empty d shell of Ba is projected on for the shares, and not for the counts.", "The d shell of Ba is wide enough to take in part of the neighbours' states, so its weight in the filled states can be too high.", "These states are calculated without spin–orbit coupling, which would split Ba 5p and Se 4p.", "The remaining notes are on the crystal's structure and ground state.", "The gap in r²SCAN+rVV10 is typically 20 to 30% too narrow, by our tests."], "values": {"filled_shells": {"Ba 5p": {"electrons_per_atom": 6.0, "centre_eV": -12.15, "lower_mark_eV": -12.8, "upper_mark_eV": -11.0}, "Se 4p": {"electrons_per_atom": 5.4, "centre_eV": -1.3, "lower_mark_eV": -2.6, "upper_mark_eV": -0.4}}, "shares_within_0.3_eV_of_the_valence_band_top_percent": {"Se 4p": 92, "Ba 5d": 4, "the rest": 3}, "shares_within_0.3_eV_of_the_conduction_band_bottom_percent": {"Ba 5d": 86, "Se 4p": 4, "the rest": 11}, "shares_of_the_highest_filled_state_percent": {"Se 4p": 95, "Ba 5d": 2, "the rest": 3}, "shares_of_the_lowest_empty_state_percent": {"Ba 5d": 89, "Se 4p": 1, "the rest": 10}}, "structure": {"cell": {"a": 9.201, "b": 4.477, "c": 17.824}, "sites": [["Ba", "4c", 0.08, 0.25, 0.2137], ["Ba", "4c", 0.2363, 0.25, 0.9563], ["Mg", "4c", 0.1247, 0.25, 0.6319], ["Se", "4c", 0.0066, 0.25, 0.4018], ["Se", "4c", 0.1822, 0.25, 0.7728], ["Se", "4c", 0.3762, 0.25, 0.5723]], "relaxed_in": "r²SCAN+rVV10", "starting_structure": "a calculated one from the Alexandria database"}, "ground_state": {"method": "r²SCAN+rVV10", "program": "our DFT code", "energy_above_hull_meV_per_atom": 0, "magnetic_order": "none"}, "notes_on_the_results": {"notes": ["The highest energy at which Ba 5p holds most of the states is −11.79 eV, with no empty range between that and the next filled states."]}, "run_times": {"this_property": ["Our DFT code, r²SCAN+rVV10 single point with density of states, 2 runs (24 atoms, 54 k-points, 312-point k-mesh for the density of states): 70 s to 1.9 min each on 16 vCPUs (AMD EPYC).", "Of these, the runs added for the analysis of the shells (methods run: r²SCAN+rVV10) used 30 vCPU-minutes.", "Of these, the runs added for the analysis of the band edges (methods run: r²SCAN+rVV10) used 19 vCPU-minutes.", "A calculation may also rest on runs that weren't added for it."]}}